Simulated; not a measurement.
{"formula": "Sc4RhGa3", "space_group": "Pmm2", "property": "optical response and colour of a metal", "method": {"name": "r²SCAN", "program": "dft", "known_error": "In our tests on 21 metals, its reflectance near 633 nm missed the measured one by 4 percentage points in the median, but by 19 to 28 in copper, TiN and AuAl₂, and in an earlier test by 38 in VN."}, "notes": ["The spectrum is that of independent particles, without local fields or spin–orbit coupling. The free electrons' damping isn't calculated, but taken as 0.1 eV. The transitions between bands are smeared by 0.1 eV, and their lifetimes, which would smooth peaks and dips, are left out.", "A reflectance is a flat surface's at normal incidence, and the colour is that of its mirror reflection in daylight. They and ε are means over polarisations. The film is free-standing and has that mean ε, and the sunlight is AM1.5G. The sphere is far smaller than the wavelength, and a value for a range is a mean over photon energy.", "The lowest plasmon is taken as the first energy at which ε₁ rises through zero with an ε₂ under 2, or under 5 if that zero is sharp. The strongest peak of energy loss can lie far higher. Over 8 eV ε₁ often grazes zero, so the plasmon can be many eV wide, and another zero could have counted. Its energy hasn't been tested against measurement."], "caution": "The crystal's structure or ground state is in some doubt; see the notes after the results.", "structure": {"cell": {"a": 3.463, "b": 4.212, "c": 10.426}, "sites": [["Sc", "1a", 0, 0, 0], ["Sc", "1b", 0, 0.5, 0.318], ["Sc", "1c", 0.5, 0, 0.5297], ["Sc", "1d", 0.5, 0.5, 0.8052], ["Rh", "1a", 0, 0, 0.7449], ["Ga", "1b", 0, 0.5, 0.5842], ["Ga", "1c", 0.5, 0, 0.2394], ["Ga", "1d", 0.5, 0.5, 0.0879]], "relaxed_in": "r²SCAN", "starting_structure": "a calculated one from the Alexandria database"}, "values": {"unscreened_plasma_energy_of_free_electrons_eV": 3.13, "least_unscreened_plasma_energy_over_polarisations_eV": 1.55, "polarisation_of_plasmon_and_onset": "along a", "lowest_plasmon_eV": 13.86, "interband_onset_eV": null, "reflectance_percent": {"450 nm": 44, "550 nm": 48, "633 nm": 55, "650 nm": 56}, "permittivity_at_633_nm": {"ε1": -3.0, "ε2": 15}, "interband_ε2": {"0.5 eV": 86, "0.75 eV": 53, "1 eV": 29, "1.25 eV": 25, "1.5 eV": 22, "2 eV": 15, "3 eV": 12, "5 eV": 9.0}, "plasmonic_quality_−ε1/ε2_at_633_nm": 0.2, "colour_CIELAB": {"L*": 75, "a*": 5, "b*": 5, "C*": 7}, "sunlight_absorbed_by_an_opaque_piece_percent": 43, "daylight_through_a_10_nm_film_percent": 33, "width_of_hyperbolic_range_eV": 0.0, "absorption_of_a_small_sphere_in_water_um2_per_um3": {"400 to 700 nm": 19, "700 to 1350 nm": 5.7}, "mean_interband_ε2_from_800_to_2500_nm": 39}, "ground_state": {"method": "r²SCAN", "program": "dft", "energy_above_hull_meV_per_atom": 49, "magnetic_order": "none"}, "notes_on_the_results": {"notes": ["The free electrons' plasma energy is 3.13 eV (4.5 along a, 2.5 along b and 1.6 along c). The plasmon is given for light polarised along a, where the crystal conducts best. That polarisation's ε₁ first rises through zero at 2.42 eV, but with an ε₂ of 9.2 that is too damped to count as a plasmon. The lowest zero that is sharp, or has little loss, is the plasmon at 13.86 eV.", "For light polarised along a, the ε₂ of the transitions between bands is already over 1 at 0.3 eV, the lowest energy that is looked at, so no onset is given. A clear window, in which it stays under 1 just above the plasmon, is looked for only where the plasmon lies under 5 eV.", "At 633 nm, by axis, ε is −6.7 + 12i along a, 0.34 + 16i along b and −2.7 + 19i along c. Depending on the polarisation, it reflects 60% along a, 50% along b and 56% along c, a contrast of 10 points.", "The absorption of a small sphere of it in water has no strong, clear peak between 0.5 and 5 eV, but rises to 56 μm² per μm³ by 5 eV. The sphere's plasmon needs ε₁ near −3.5 and a small ε₂.", "From 2.89 eV to 3.86 eV, ε₁ is negative for one polarisation and positive for another, and that is the widest of several such stretches. But to count as hyperbolic it has to be larger in size than ε₂ in both, and no such range is 0.05 eV wide. Within that stretch it comes nearest at 3.12 eV, where ε is −0.37 + 9.8i along a, −1.4 + 14i along b and 3.1 + 9.9i along c.", "The remaining notes are on the crystal's structure and ground state.", "Another structure of this formula, one from Alexandria in space group P4/mmm, lies 17 meV per atom below the crystal."]}, "run_times": {"this_property": ["r²SCAN single point with independent-particle optics (8 atoms, 378 k-points, 189-point k-mesh for the optics, 122 bands, k·p interpolation between the k-points): 49 s on 4 vCPUs (AMD EPYC)."]}}